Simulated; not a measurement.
{"formula": "C26H30I6N4S2", "space_group": "P-1", "property": "relaxed structure and formation energy", "method": {"name": "r²SCAN+rVV10", "program": "dft", "known_error": "On molecular and organic crystals with hydrogen in our tests, none with a Hubbard U, it put 14 formation energies 0.1 eV per atom below their measured enthalpies, and made volumes 5% too small, on average. Its competing phases and elements may have used any of our builds. Put on one zero, their energies agreed within 0.13 meV per atom in nine of ten, but about one magnetic run in fifty ended in another state."}, "notes": ["The values with spin–orbit coupling rest on a further run, with no atom moved. All the others leave it out.", "The hull is built from a list of measured and predicted phases of these elements, in the same method. Most of those were relaxed by a learned potential and then loosely by DFT, which in a few left the potential's cell as it was.", "The formation energy leaves out zero-point energy, which matters with so much hydrogen.", "The cohesive energy is relative to free atoms, and not to free molecules.", "An organic compound can lie far above the hull and still keep, since its bonds change only over high barriers.", "The groups are judged by their atoms' distances, and leave out bonds to metals.", "A label such as C1 counts that element's sites, in the structure's order.", "The formation energy is relative to graphite, H₂ molecules, N₂ molecules, orthorhombic S₈ and solid I₂.", "Our list of phases has no other structure of this formula, so none was compared.", "In a crystal of molecules, the gap in r²SCAN+rVV10 was typically 35 to 45% narrower than by G₀W₀ in our tests.", "With spin–orbit coupling a gap in r²SCAN+rVV10 is usually too narrow, so it needn't be nearer the real one than the gap without."], "caution": "Some of these results are doubtful; see the notes after them.", "values": {"formation_energy_eV_per_atom": -0.063, "energy_above_hull_meV_per_atom": 181, "cohesive_energy_eV_per_atom": 4.54, "band_gap_eV": 2.05, "gap_is_direct": true, "least_direct_gap_eV": 2.05, "density_g_per_cm3": 2.45, "volume_Å3_per_atom": 12.22, "magnetic_order": "none", "formation_energy_with_spin_orbit_eV_per_atom": -0.062, "band_gap_with_spin_orbit_eV": 1.8, "least_direct_gap_with_spin_orbit_eV": 1.82, "covalent_groups_of_non_metals_per_formula_unit": {"C26H30N4S2": 1, "I3": 2}, "dimensions_of_bonding": 0, "is_polar": false, "nearest_neighbours_Å": {"C–H": 1.08, "C–N": 1.28, "C–C": 1.39, "C–S": 1.71, "H–I": 2.91, "I–I": 2.93}, "neighbours": {"C1": "3 H at 1.09 Å and 1 C at 1.50 Å", "C2 and C4": "3 C at 1.39 to 1.50 Å", "C3": "2 C at 1.40 Å (121° apart) and 1 S at 1.71 Å", "C5 and C6": "1 H at 1.08 to 1.09 Å and 2 C at 1.39 to 1.41 Å (C–C–C 120 to 122°)", "C7": "3 C (2 at 1.40 and 1 at 1.42 Å)", "C8 and C11": "1 H at 1.09 Å, 1 N at 1.28 to 1.31 Å and 1 C at 1.42 to 1.44 Å (N–C–C 113 to 116°)", "C9 and C12": "2 H at 1.09 to 1.10 Å (108° apart) and 2 C at 1.52 to 1.53 Å (C–C–C 108 to 114°)", "C10 and C13": "2 H at 1.09 to 1.10 Å (107 to 109° apart), 1 N at 1.45 to 1.46 Å and 1 C at 1.52 to 1.53 Å (N–C–C 112 to 113°)", "H1, H2, H3, H4, H5, H6, H7, H8, H9, H10, H11, H12, H13, H14 and H15": "1 C at 1.08 to 1.10 Å", "N1": "2 C at 1.28 and 1.45 Å (121° apart)", "N2": "2 C at 1.31 and 1.46 Å (124° apart) and 1 S at 1.79 Å", "S": "1 C at 1.71 Å and 1 N at 1.79 Å (C–S–N 87°)", "I1": "2 H at 2.94 and 3.02 Å (bonded to other atoms) and 1 I at 2.94 Å", "I2": "1 H at 2.91 Å (bonded to another atom) and 2 I at 2.93 and 2.94 Å (I–I–I 177°)", "I3": "1 I at 2.93 Å"}, "lowest_mixture_of_other_formulas": [{"formula": "C", "share_of_atoms": 0.331}, {"formula": "NH4I", "space_group": "P4/nmm", "share_of_atoms": 0.265, "formation_energy_eV_per_atom": -0.499, "structure_is_from": "the Materials Project"}, {"formula": "CH4", "space_group": "I-43m", "share_of_atoms": 0.257, "formation_energy_eV_per_atom": -0.258, "structure_is_from": "the Materials Project"}, {"formula": "NH4I3", "space_group": "Pnma", "share_of_atoms": 0.118, "formation_energy_eV_per_atom": -0.387, "structure_is_from": "the Materials Project"}, {"formula": "S", "share_of_atoms": 0.029}], "energy_above_that_mixture_meV_per_atom": 181}, "structure": {"cell": {"a": 8.78, "b": 9.009, "c": 11.944, "alpha": 71.74, "beta": 86.3, "gamma": 68.12}, "sites": [["C", "2i", 0.0156, 0.3305, 0.4463], ["C", "2i", 0.0236, 0.1881, 0.5554], ["C", "2i", 0.042, 0.924, 0.76], ["C", "2i", 0.0765, 0.9164, 0.2516], ["C", "2i", 0.0845, 0.7857, 0.3543], ["C", "2i", 0.1405, 0.0281, 0.5687], ["C", "2i", 0.1503, 0.8951, 0.671], ["C", "2i", 0.177, 0.906, 0.1517], ["C", "2i", 0.2156, 0.3517, 0.8863], ["C", "2i", 0.2354, 0.0453, 0.9593], ["C", "2i", 0.258, 0.7242, 0.7032], ["C", "2i", 0.3252, 0.1669, 0.9373], ["C", "2i", 0.3232, 0.4559, 0.8612], ["H", "2i", 0.0458, 0.2873, 0.369], ["H", "2i", 0.1055, 0.5683, 0.57], ["H", "2i", 0.1065, 0.3832, 0.4548], ["H", "2i", 0.1233, 0.3909, 0.9481], ["H", "2i", 0.1766, 0.6612, 0.3644], ["H", "2i", 0.15, 0.3728, 0.8044], ["H", "2i", 0.1491, 0.0853, 0.8838], ["H", "2i", 0.2246, 0.0058, 0.4998], ["H", "2i", 0.2746, 0.7872, 0.1516], ["H", "2i", 0.3232, 0.9181, 0.9662], ["H", "2i", 0.3544, 0.6666, 0.6511], ["H", "2i", 0.3885, 0.1465, 0.02], ["H", "2i", 0.3848, 0.4401, 0.9433], ["H", "2i", 0.4163, 0.4165, 0.8004], ["H", "2i", 0.4194, 0.134, 0.8751], ["N", "2i", 0.1431, 0.0415, 0.0645], ["N", "2i", 0.231, 0.635, 0.8067], ["S", "2i", 0.0693, 0.7515, 0.8812], ["I", "2i", 0.2941, 0.4341, 0.1853], ["I", "2i", 0.4269, 0.0672, 0.3007], ["I", "2i", 0.4602, 0.2967, 0.5802]], "relaxed_in": "r²SCAN+rVV10", "before_relaxation": {"source": "a measured one from the Crystallography Open Database", "space_group": "P-1", "cell": {"a": 8.91, "b": 9.152, "c": 12.172, "alpha": 70.61, "beta": 85.34, "gamma": 68.07}, "sites": [["C", "2i", 0.017, 0.3298, 0.4469], ["C", "2i", 0.0276, 0.1848, 0.5556], ["C", "2i", 0.0479, 0.9184, 0.7599], ["C", "2i", 0.0703, 0.9242, 0.251], ["C", "2i", 0.078, 0.7932, 0.3538], ["C", "2i", 0.1441, 0.0272, 0.5688], ["C", "2i", 0.1539, 0.8935, 0.671], ["C", "2i", 0.1705, 0.9129, 0.1513], ["C", "2i", 0.2176, 0.349, 0.8853], ["C", "2i", 0.2346, 0.0446, 0.9601], ["C", "2i", 0.2605, 0.7237, 0.7022], ["C", "2i", 0.325, 0.1648, 0.9355], ["C", "2i", 0.3252, 0.4517, 0.859], ["H", "2i", 0.0365, 0.292, 0.3788], ["H", "2i", 0.0911, 0.5831, 0.562], ["H", "2i", 0.0987, 0.3748, 0.4535], ["H", "2i", 0.137, 0.3817, 0.9421], ["H", "2i", 0.1573, 0.6857, 0.3626], ["H", "2i", 0.1588, 0.369, 0.8129], ["H", "2i", 0.1615, 0.0766, 0.892], ["H", "2i", 0.2169, 0.01, 0.5088], ["H", "2i", 0.2543, 0.8115, 0.1511], ["H", "2i", 0.3137, 0.9302, 0.9715], ["H", "2i", 0.3426, 0.6808, 0.654], ["H", "2i", 0.3797, 0.1469, 0.0091], ["H", "2i", 0.3808, 0.4328, 0.9325], ["H", "2i", 0.4093, 0.413, 0.8059], ["H", "2i", 0.4101, 0.1371, 0.8801], ["N", "2i", 0.1399, 0.0467, 0.0638], ["N", "2i", 0.2331, 0.6325, 0.805], ["S", "2i", 0.0785, 0.7409, 0.8786], ["I", "2i", 0.2972, 0.434, 0.1828], ["I", "2i", 0.4258, 0.0697, 0.2988], ["I", "2i", 0.4635, 0.2897, 0.5815]]}}, "measured": ["Measured at 168 K: a = 8.910 Å, b = 9.152 Å, c = 12.172 Å, α = 70.61°, β = 85.34° and γ = 68.07° (Brooker et al., Journal of the Chemical Society, Dalton Transactions, 2000; COD 7702435). The relaxed volume is 4.2% smaller. In the measured cell, the relaxed fractional coordinates put every atom but H within 0.12 Å of its measured place, and every H within 0.23 Å. A measured place of H is often rough, above all where it was found with X-rays, which hardly see H and put it too near the atom that it is bonded to. One S atom's nearest N in the measured crystal lies at 1.75 Å, and in the relaxed one those two lie 1.79 Å apart. Either the calculation or the measurement may be at fault, since published coordinates are often much less sure than the cell."], "notes_on_the_results": {"notes": ["DFT reaches this structure both by itself and after a learned potential has taken the relaxation's first steps. No distortion of lower symmetry was looked for, except any that an order of spins or orbitals brings, so the crystal may be unstable against one.", "The strongest bonds, judged by their lengths, form separate C₂₆H₃₀N₄S₂ and I₃ groups, and the shortest contact between those is H–H at 2.38 Å. That joins two of one kind of part, and not parts of different kinds. Between atoms other than H it is C–C at 3.32 Å.", "No moments survive from a start with parallel spins.", "The band gap is direct, at the zone-boundary point k = (0.5, 0, −0.5). The conduction bands are as low at Γ, to within 0.01 eV. Here k is in the reciprocal axes of the conventional cell.", "Its band edges weren't searched for again with spin–orbit coupling, so its gap with that may be too wide."]}, "run_times": {"relaxation_and_ground_state": ["The learned potential PET-MAD, first guess at the structure, which DFT may not use (68 atoms): 39 s on 4 vCPUs (AMD EPYC).", "r²SCAN+rVV10 single point, 3 runs (68 atoms, 12 k-points): from 13 s to 42 s (spin-polarised) on 16 vCPUs (Intel Xeon), summing to 80 s.", "r²SCAN+rVV10 relaxation, 3 runs (68 atoms): from 26 s (12 k-points, 13 steps) to 84 s (12 k-points, 15 steps) on 16 vCPUs, summing to 2.8 min.", "r²SCAN+rVV10 single point with band energies, 3 runs (68 atoms, 18 k-points): from 24 s (bands at 15 k-points) to 91 s (bands at 95 k-points) on 16 vCPUs (Intel Xeon), summing to 2.5 min.", "r²SCAN+rVV10+SOC single point with band energies (68 atoms, 12 k-points, bands at 13 k-points): 49 s on 16 vCPUs (Intel Xeon).", "Together these used 2.0 vCPU-hours."]}}